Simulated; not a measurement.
{"formula": "Gd6RhCl10", "space_group": "P-1", "property": "electric field gradients and quadrupole couplings", "method": {"name": "r²SCAN+rVV10", "program": "dft", "known_error": "In our tests on 74 crystals, none a known magnet or with a U, 83 quadrupole couplings lay typically 10% from the measured ones, but small ones can be far off, and in four salts with nearly degenerate d orbitals Fe's Mössbauer splittings were mostly 1.6 to 3 times too large."}, "notes": ["The gradients are for atoms at rest. Vzz is the tensor's principal value of largest size. A coupling is the size of eQVzz/h, for the isotope's tabulated quadrupole moment Q (Stone, IAEA, INDC(NDS)-0833, 2021). A site's number counts its element's sites in the structure's order.", "Spin–orbit coupling is left out, which can move the gradients at and beside Gd. In our tests it moved some heavy elements' by next to nothing, and Bi's in Bi₂Se₃ by over half.", "The gradient at Gd1, Gd2 and Gd3 is less sure than the known error says: in our tests on three metals, Gd's was 0.4 to 1.6 times the measured one.", "The gradients are those of the magnetic state, whose order, uneven filling of the orbitals or slight distortion can give a site a gradient or an asymmetry that the structure's symmetry forbids. Where it makes a site's atoms differ, the largest is given. An NQR line leaves out the hyperfine field of that order, which would split it.", "The remaining notes are on the crystal's structure and ground state.", "r²SCAN+rVV10 can choose the wrong magnetic order, or give one to a crystal that really has none."], "caution": "Some of these results are doubtful; see the notes after them.", "values": {"sites": {"Gd1": {"Vzz_1e21_V_per_m2": -7.74, "asymmetry": 0.37, "isotope": "155Gd", "quadrupole_coupling_size_MHz": 238, "highest_NQR_line_MHz": 121}, "Gd2": {"Vzz_1e21_V_per_m2": -16.4, "asymmetry": 0.6, "isotope": "155Gd", "quadrupole_coupling_size_MHz": 503, "highest_NQR_line_MHz": 266}, "Gd3": {"Vzz_1e21_V_per_m2": -16.1, "asymmetry": 0.37, "isotope": "155Gd", "quadrupole_coupling_size_MHz": 496, "highest_NQR_line_MHz": 253}, "Rh": {"Vzz_1e21_V_per_m2": 17.8, "asymmetry": 0.56}, "Cl1": {"Vzz_1e21_V_per_m2": -4.62, "asymmetry": 0.75, "Vzz_axis": "at 85° to its shortest bond (to Gd)", "isotope": "35Cl", "quadrupole_coupling_size_MHz": 9.13, "highest_NQR_line_MHz": 4.98}, "Cl2": {"Vzz_1e21_V_per_m2": -1.48, "asymmetry": 0.65, "Vzz_axis": "at 46° to its shortest bond (to Gd)", "isotope": "35Cl", "quadrupole_coupling_size_MHz": 2.92, "highest_NQR_line_MHz": 1.56}, "Cl3": {"Vzz_1e21_V_per_m2": -4.52, "asymmetry": 0.82, "Vzz_axis": "at 85° to its shortest bond (to Gd)", "isotope": "35Cl", "quadrupole_coupling_size_MHz": 8.93, "highest_NQR_line_MHz": 4.94}, "Cl4": {"Vzz_1e21_V_per_m2": -2.27, "asymmetry": 0.52, "Vzz_axis": "at 89° to its shortest bond (to Gd)", "isotope": "35Cl", "quadrupole_coupling_size_MHz": 4.49, "highest_NQR_line_MHz": 2.34}, "Cl5": {"Vzz_1e21_V_per_m2": -2.52, "asymmetry": 0.8, "Vzz_axis": "at 86° to its shortest bond (to Gd)", "isotope": "35Cl", "quadrupole_coupling_size_MHz": 4.98, "highest_NQR_line_MHz": 2.74}}}, "structure": {"cell": {"a": 7.123, "b": 8.847, "c": 8.781, "alpha": 110.52, "beta": 108.3, "gamma": 96.9}, "sites": [["Gd", "2i", 0.0185, 0.8937, 0.6872], ["Gd", "2i", 0.1391, 0.7465, 0.0535], ["Gd", "2i", 0.3918, 0.2057, 0.1625], ["Rh", "1a", 0, 0, 0], ["Cl", "2i", 0.0968, 0.8341, 0.3744], ["Cl", "2i", 0.1869, 0.6339, 0.7315], ["Cl", "2i", 0.2569, 0.4572, 0.0771], ["Cl", "2i", 0.3786, 0.2884, 0.4814], ["Cl", "2i", 0.4411, 0.0774, 0.8268]], "relaxed_in": "r²SCAN+rVV10", "starting_structure": "a guess, made by putting other elements into another crystal's structure, and relaxing or resizing it with learned potentials"}, "ground_state": {"method": "r²SCAN+rVV10", "program": "dft", "energy_above_hull_meV_per_atom": 21, "magnetic_order": "antiferromagnetic"}, "notes_on_the_results": {"notes": ["By Löwdin's projections, Cl1's p orbital along the axis of Vzz holds 1.88 electrons, and the two across it 1.79 each on average; Cl3's p orbital along the axis of Vzz holds 1.87 electrons, and the two across it 1.79 each on average; Cl5's p orbital along the axis of Vzz holds 1.84 electrons, and the two across it 1.79 each on average. These counts move charge from anions to cations, so they compare only between sites with like neighbours, and to about 0.03 electron. In our tests an imbalance of under 0.2 electron followed the gradient poorly.", "Where the asymmetry is near 1, Vzz's sign and axis say little.", "The remaining notes are on the crystal's structure and ground state.", "In r²SCAN+rVV10, a gap as narrow as this crystal's is often half the real one, or less."]}, "run_times": {"this_property": ["r²SCAN+rVV10 single point with electric field gradients (34 atoms, 126 k-points, spin-polarised): 15 min on 16 vCPUs (AMD EPYC).", "r²SCAN+rVV10 single point (34 atoms, 126 k-points, spin-polarised): 16 min on 16 vCPUs (AMD EPYC).", "Together these used 8.3 vCPU-hours."]}}